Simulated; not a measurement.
{"formula": "La3Fe7Ga2", "space_group": "R-3m", "property": "plasma frequency and Fermi velocity", "method": {"name": "r²SCAN", "program": "The DFT code and BoltzTraP2 26.3.1", "known_error": "In our tests on 28 metals, its plasma frequencies missed the measured ones by 13% in the median and were mostly too high, most of all in the magnets Fe and FeSn, at 1.7 and 2.6 times the measured."}, "notes": ["BoltzTraP2 interpolated the bands from 420 irreducible k-points. The sums over the Fermi surface are at 300 K, without spin–orbit coupling. The plasma frequency is Drude's, unscreened. All electrons are taken to have one mean free path λ, which isn't calculated. Correlations that make electrons heavier are left out.", "These are the figures of the magnetic order that is given, and can change much with that order.", "The remaining notes are on the crystal's structure and ground state.", "r²SCAN puts the magnetic metals Cr, Fe and Co too low in energy beside many of their compounds, so one that has been made can seem unstable, most of all where that element is among its competing phases.", "r²SCAN can give a metal moments that are too large, or that the real one lacks, and can choose the wrong order."], "caution": "The crystal's structure or ground state is in some doubt; see the notes after the results.", "structure": {"cell": {"a": 5.356, "c": 25.332}, "sites": [["La", "3a", 0, 0, 0], ["La", "6c", 0, 0, 0.1408], ["Fe", "3b", 0, 0, 0.5], ["Fe", "18h", 0.1565, 0.8435, 0.4142], ["Ga", "6c", 0, 0, 0.3291]], "relaxed_in": "r²SCAN", "starting_structure": "a guess, made by putting other elements into a structure that a learned potential had relaxed, and scaling its cell"}, "values": {"plasma_frequency_eV": 1.46, "rms_fermi_velocity_1e5_m_per_s": 1.61, "resistivity_times_mean_free_path_1e-16_ohm_m2": 41.3, "lowest_plasma_frequency_eV": 1.45, "highest_plasma_frequency_eV": 1.48, "resistivity_times_mean_free_path_along_best_axis_1e-16_ohm_m2": 40.6, "resistivity_times_mean_free_path_along_worst_axis_1e-16_ohm_m2": 42.6}, "ground_state": {"method": "r²SCAN", "program": "dft", "energy_above_hull_meV_per_atom": 236, "magnetic_order": "antiferromagnetic"}, "notes_on_the_results": {"notes": ["The plasma frequency is 1.45 eV in the ab plane and 1.48 along c, with a root mean square of 1.46. On their own k-mesh, these sums have 0.55 states per eV and atom at the Fermi level.", "The resistivity times λ is 40.6 × 10⁻¹⁶ Ω m² in the ab plane and 42.6 along c, with a harmonic mean of 41.3.", "The remaining notes are on the crystal's structure and ground state.", "The crystal's relaxation moved far from the starting structure."]}, "run_times": {"this_property": ["r²SCAN single point with band energies, 11 runs (24 atoms, 256 k-points, spin-polarised): from 38 s (bands at 24 k-points) to 3.2 min (bands at 210 k-points) on 16 vCPUs, summing to 24 min.", "BoltzTraP2, band interpolation and Boltzmann transport, 4 runs (24 atoms, 26 bands): from 5 s (24 irreducible k-points) to 10 s (420 irreducible k-points) on 4 vCPUs (AMD EPYC), summing to 26 s.", "Together these used 6.4 vCPU-hours."]}}